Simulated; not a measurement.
{"formula": "Rh2MnGe", "space_group": "I4/mmm", "property": "relaxed structure and ground state", "method": {"name": "BLYP", "program": "dft", "in_general": "The crystal is relaxed with density functional theory in a plane-wave PAW code, using BLYP, a GGA functional, with spin. DFT starts from a learned potential's guess (PET-MAD or PET-OMat) where that lies near the starting structure, and from the starting structure too where the guess goes far. A few collinear magnetic orders are tried wherever a moment survives, and the relaxation keeps the starting symmetry unless such an order lowers it. All this is at 0 K, for perfectly ordered crystals, without zero-point energy, spin–orbit coupling, a Hubbard U or long-range dispersion forces."}, "values": {"volume_Å3_per_atom": 14.69, "density_g_per_cm3": 9.42, "formation_energy_eV_per_atom": -0.32, "band_gap_eV": 0.0, "magnetic_order": "antiferromagnetic", "net_spin_moment_μB_per_formula_unit": 0.0, "largest_atomic_spin_moment_μB": 3.61}, "structure": {"cell": {"a": 4.136, "c": 6.873}, "sites": [["Rh", "4d", 0, 0.5, 0.25], ["Mn", "2a", 0, 0, 0], ["Ge", "2b", 0, 0, 0.5]], "relaxed_in": "BLYP", "starting_structure": "a calculated one from the Materials Project", "before_relaxation": {"space_group": "Fm-3m", "cell": {"a": 6.041}, "sites": [["Rh", "8c", 0.25, 0.25, 0.25], ["Mn", "4a", 0, 0, 0], ["Ge", "4b", 0.5, 0.5, 0.5]]}}, "notes_on_the_results": {"notes": ["Relaxed Rh₂MnGe: space group I4/mmm, 4 atoms in the primitive cell, 14.69 Å³ per atom, 9.42 g/cm³", "The crystal began in space group Fm-3m with 4 atoms in the primitive cell, and lost some of that symmetry.", "Neighbours: Rh has 4 Mn at 2.69 Å, 4 Ge at 2.69 Å and 4 Rh at 2.92 Å [cuboctahedron]. Mn has 8 Rh at 2.69 Å and 4 Ge at 2.92 Å [cuboctahedron]. Ge has 8 Rh at 2.69 Å and 4 Mn at 2.92 Å [cuboctahedron].", "Formation energy: −0.320 eV per atom, from fcc Rh (space group Fm-3m), α-Mn (space group I-43m, taken as ferrimagnetic, unlike the real metal) and Ge (space group Fd-3m).", "Magnetism: antiferromagnetic, with no net moment. Spins are parallel out to 4.14 Å, and opposed in all of the Mn–Mn pairs at 4.51 Å and in none at 5.85 Å. The spins form alternating (001) layers, 3.4 Å apart. In the usual cubic axes of the undistorted crystal, they are (100) layers. The moments within atomic spheres, whose radii are about 0.4 of each atom's shortest bond and so grow with it, are Mn ±3.61, Ge ±0.04 μB.", "This is the lowest state found from six collinear starts. On the structure to which parallel spins first relaxed, rougher runs with fewer k-points give the states these energies in meV per Mn, by the share of Mn–Mn pairs that are opposed: parallel, 0; 1/4 at 4.37 Å and half at 6.18 Å, +39; 2/3 at 4.37 Å and 1/3 at 6.18 Å, +54; this order (2/3 at 4.37 Å and none at 6.18 Å), +67. With each relaxed and with the full k-points, this state lies 36 meV per Mn below parallel spins. The list leaves out further states, from +69 up.", "This order ends lower than in the list, after a relaxation that strains the crystal by up to 10.6%.", "Parallel spins gain 23 meV per Mn by a distortion that changes the crystal's symmetry, to which an opposed order led, and the comparison allows for that.", "Band gap (BLYP): none, so it is a metal. Its electrons could fill whole bands, but these overlap the next by at least 0.91 eV. The density of states at the Fermi level, averaged over about 0.1 eV, is 0.26 per eV per atom."]}, "run_times": {"this_calculation": ["BLYP single point, 9 runs (spin-polarised): from 6 s (4 atoms, 6×6×6 k-mesh) to 29 s (8 atoms, 720 k-points) on 4 vCPUs (Intel Xeon), summing to 2.4 min.", "BLYP relaxation, 5 runs (spin-polarised): from 10 s (4 atoms, 9×9×9 k-mesh, 5 steps) to 45 s (8 atoms, 288 k-points, 8 steps) on 4 vCPUs (Intel Xeon), summing to 2.6 min.", "BLYP relaxation, 2 runs (8 atoms, 720 k-points, spin-polarised): 8 s (4 steps) and 21 s (5 steps) on 16 vCPUs (AMD EPYC).", "BLYP single point (4 atoms, 8×8×8 k-mesh, spin-polarised, light settings): 6 s on 4 vCPUs (Intel Xeon).", "BLYP single point with band energies (8 atoms, 720 k-points, bands at 186 k-points, spin-polarised): 11 s on 16 vCPUs (AMD EPYC).", "Together these used 31 vCPU-minutes."]}}